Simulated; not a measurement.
{"material": "amorphous Zr₀.₇Ta₀.₃O₂.₁₅ on GaN", "family": "amorphous insulators on GaN and silicon carbide", "design": {"channel": "GaN", "host": "Zr", "guest": "Ta", "share": 0.3, "nitrogen": 0}, "what": "one periodic stack of amorphous Zr₀.₇Ta₀.₃O₂.₁₅ and GaN(0001), with two interfaces", "formula": "Ga120Ta10Zr23H18N120O80", "method": "Quenched from the melt with the learned potential PET-MAD, and partly relaxed in r²SCAN with the channel's inner planes held. The barriers use this stack's line-up, HSE06 edges for the channel, and dielectric-dependent PBE0 edges for the vibrating glass. The channel is two mirrored halves, whose backs are capped with hydrogen and face each other across a gap.", "check_against_measurements": {"summary": "Barriers for holes were compared with 18 photoemission values from three groups, mostly of simple oxides on GaN. A change of insulator within one group's values was 0.63 eV off, against 1.03 eV for predicting no change, but among the metal oxides alone it was hardly better than predicting no change. Barriers for electrons failed the same check (1.6 eV off, no better than no change), and oxynitrides, the interface's own dipole and the other properties are unchecked.", "properties": {"barrier for holes": {"bar": "missed, with an error in a change of 0.63 eV, where 0.5 was allowed and predicting no change gives 1.03", "least_change_taken_as_resolved": "0.65 eV"}}, "failed": {"barrier for electrons": "an error in a change of 1.63 eV, against a bar of 0.50 and 1.60 for predicting no change"}}, "known_limit": "Against 12 measured cases on GaN and SiC, ten of this method's conduction edges were within about 0.8 eV, as often high as low. MgO's was about 3 eV too low, and that of an oxide of Al and Ti 1.5 eV too high. So a change in the barrier for electrons between insulators was no better than predicting none.", "caveats": ["By our own rule, a cell is partly crystallised if its cations' strongest Bragg peak is over half a perfect crystal's. Glassy ones have 0.15 to 0.4 of it, and some lie between.", "The hybrid's gaps of these glasses can miss those of real films by about 2 eV either way. Silica's is 9.9 eV against a measured 8.9 (Afanas'ev and Stesmans, 2000), and MgO's barriers on GaN are 2.3 eV for holes and 0.1 for electrons, against a measured 1.2 and 2.8 (Supardan and colleagues, 2019)."], "against_photoemission": "This very pair wasn't compared. In the check's ZrO₂ on GaN, the insulator's conduction edge over the channel's valence edge is 0.32 eV below one group's measured value, and the barrier for holes is 0.75 eV above one group's measured value. This design may miss by another amount.", "quench_ps": 13.8, "partly_crystallised": false, "strongest_bragg_peak_of_the_cations": 0.329, "barriers_ev": {"electrons": 1.821, "holes": 0.646}, "r2scan_gap_at_one_k_point_ev": 2.423, "largest_force_left_ev_angstrom": 0.136, "structure_from_learned_potential": {"lattice_angstrom": [[9.567, 5.524, 0.0], [-9.567, 5.524, 0.0], [0.0, 0.0, 45.207]], "sites_fractional": [["Ga", 0.995, 0.5028, 0.6248], ["Ga", 0.1723, 0.8521, 0.6194], ["Ga", 0.9984, 0.9991, 0.623], ["Ga", 0.1687, 0.3398, 0.623], ["Ga", 0.3314, 0.6756, 0.6237], ["Ga", 0.3215, 0.1502, 0.6191], ["Ga", 0.4955, 0.5004, 0.6195], ["Ga", 0.6662, 0.8316, 0.6187], ["Ga", 0.5038, 0.001, 0.6206], ["Ga", 0.6634, 0.3333, 0.6184], ["Ga", 0.834, 0.668, 0.6155], ["Ga", 0.8321, 0.1658, 0.6196], ["N", 0.1612, 0.6727, 0.6093], ["N", 0.3444, 0.0008, 0.6033], ["N", 0.1632, 0.1707, 0.6079], ["N", 0.3298, 0.5068, 0.6077], ["N", 0.4997, 0.8335, 0.6066], ["N", 0.49, 0.3277, 0.6075], ["N", 0.6618, 0.6637, 0.6044], ["N", 0.8344, 0.0006, 0.6062], ["N", 0.6679, 0.1673, 0.6057], ["N", 0.8324, 0.4973, 0.6057], ["N", 0.0017, 0.8396, 0.6052], ["N", 0.0004, 0.3373, 0.6085], ["Ga", 0.1655, 0.667, 0.5647], ["Ga", 0.3351, 0.9999, 0.5616], ["Ga", 0.1654, 0.1674, 0.564], ["Ga", 0.3322, 0.5012, 0.564], ["Ga", 0.4993, 0.8331, 0.5635], ["Ga", 0.4984, 0.3324, 0.5634], ["Ga", 0.6654, 0.6664, 0.5621], ["Ga", 0.8342, 0.0002, 0.5633], ["Ga", 0.6665, 0.1658, 0.5629], ["Ga", 0.8343, 0.4989, 0.5628], ["Ga", 0.0012, 0.8354, 0.5625], ["Ga", 0.0005, 0.3345, 0.5644], ["N", 0.0, 0.5, 0.549], ["N", 0.1667, 0.8333, 0.549], ["N", 0.0, 0.0, 0.549], ["N", 0.1667, 0.3333, 0.549], ["N", 0.3333, 0.6667, 0.549], ["N", 0.3333, 0.1667, 0.549], ["N", 0.5, 0.5, 0.549], ["N", 0.6667, 0.8333, 0.549], ["N", 0.5, 0.0, 0.549], ["N", 0.6667, 0.3333, 0.549], ["N", 0.8333, 0.6667, 0.549], ["N", 0.8333, 0.1667, 0.549], ["Ga", 0.0, 0.5, 0.5057], ["Ga", 0.1667, 0.8333, 0.5057], ["Ga", 0.0, 0.0, 0.5057], ["Ga", 0.1667, 0.3333, 0.5057], ["Ga", 0.3333, 0.6667, 0.5057], ["Ga", 0.3333, 0.1667, 0.5057], ["Ga", 0.5, 0.5, 0.5057], ["Ga", 0.6667, 0.8333, 0.5057], ["Ga", 0.5, 0.0, 0.5057], ["Ga", 0.6667, 0.3333, 0.5057], ["Ga", 0.8333, 0.6667, 0.5057], ["Ga", 0.8333, 0.1667, 0.5057], ["N", 0.1667, 0.6667, 0.4916], ["N", 0.3333, 1.0, 0.4916], ["N", 0.1667, 0.1667, 0.4916], ["N", 0.3333, 0.5, 0.4916], ["N", 0.5, 0.8333, 0.4916], ["N", 0.5, 0.3333, 0.4916], ["N", 0.6667, 0.6667, 0.4916], ["N", 0.8333, 1.0, 0.4916], ["N", 0.6667, 0.1667, 0.4916], ["N", 0.8333, 0.5, 0.4916], ["N", 0.0, 0.8333, 0.4916], ["N", 1.0, 0.3333, 0.4916], ["Ga", 0.1667, 0.6667, 0.4483], ["Ga", 0.3333, 1.0, 0.4483], ["Ga", 0.1667, 0.1667, 0.4483], ["Ga", 0.3333, 0.5, 0.4483], ["Ga", 0.5, 0.8333, 0.4483], ["Ga", 0.5, 0.3333, 0.4483], ["Ga", 0.6667, 0.6667, 0.4483], ["Ga", 0.8333, 1.0, 0.4483], ["Ga", 0.6667, 0.1667, 0.4483], ["Ga", 0.8333, 0.5, 0.4483], ["Ga", 0.0, 0.8333, 0.4483], ["Ga", 1.0, 0.3333, 0.4483], ["N", 0.0, 0.5, 0.4341], ["N", 0.1667, 0.8333, 0.4341], ["N", 0.0, 0.0, 0.4341], ["N", 0.1667, 0.3333, 0.4341], ["N", 0.3333, 0.6667, 0.4341], ["N", 0.3333, 0.1667, 0.4341], ["N", 0.5, 0.5, 0.4341], ["N", 0.6667, 0.8333, 0.4341], ["N", 0.5, 0.0, 0.4341], ["N", 0.6667, 0.3333, 0.4341], ["N", 0.8333, 0.6667, 0.4341], ["N", 0.8333, 0.1667, 0.4341], ["Ga", 0.0, 0.5, 0.3908], ["Ga", 0.1667, 0.8333, 0.3908], ["Ga", 0.0, 0.0, 0.3908], ["Ga", 0.1667, 0.3333, 0.3908], ["Ga", 0.3333, 0.6667, 0.3908], ["Ga", 0.3333, 0.1667, 0.3908], ["Ga", 0.5, 0.5, 0.3908], ["Ga", 0.6667, 0.8333, 0.3908], ["Ga", 0.5, 0.0, 0.3908], ["Ga", 0.6667, 0.3333, 0.3908], ["Ga", 0.8333, 0.6667, 0.3908], ["Ga", 0.8333, 0.1667, 0.3908], ["N", 0.1667, 0.6667, 0.3767], ["N", 0.3333, 1.0, 0.3767], ["N", 0.1667, 0.1667, 0.3767], ["N", 0.3333, 0.5, 0.3767], ["N", 0.5, 0.8333, 0.3767], ["N", 0.5, 0.3333, 0.3767], ["N", 0.6667, 0.6667, 0.3767], ["N", 0.8333, 1.0, 0.3767], ["N", 0.6667, 0.1667, 0.3767], ["N", 0.8333, 0.5, 0.3767], ["N", 0.0, 0.8333, 0.3767], ["N", 1.0, 0.3333, 0.3767], ["H", 0.3333, 1.0, 0.3541], ["H", 0.1667, 0.1667, 0.3541], ["H", 0.3333, 0.5, 0.3541], ["H", 0.5, 0.8333, 0.3541], ["H", 0.6667, 0.6667, 0.3541], ["H", 0.6667, 0.1667, 0.3541], ["H", 0.8333, 0.5, 0.3541], ["H", 0.0, 0.8333, 0.3541], ["H", 1.0, 0.3333, 0.3541], ["Ga", 0.002, 0.5036, 0.9991], ["Ga", 0.1646, 0.83, 0.0012], ["Ga", 0.0028, 0.9982, 0.998], ["Ga", 0.1622, 0.3297, 0.0027], ["Ga", 0.331, 0.6649, 0.9998], ["Ga", 0.3302, 0.1632, 0.0014], ["Ga", 0.4985, 0.4966, 0.001], ["Ga", 0.6673, 0.8325, 0.0059], ["Ga", 0.5006, 0.0033, 0.9995], ["Ga", 0.6669, 0.3343, 0.9987], ["Ga", 0.8312, 0.6673, 0.9973], ["Ga", 0.8317, 0.1674, 0.9983], ["N", 0.1684, 0.666, 0.0149], ["N", 0.3328, 0.9965, 0.0152], ["N", 0.1632, 0.1633, 0.0148], ["N", 0.3326, 0.4993, 0.0149], ["N", 0.4997, 0.8342, 0.013], ["N", 0.4996, 0.331, 0.014], ["N", 0.6642, 0.6644, 0.0145], ["N", 0.8348, 0.0009, 0.0132], ["N", 0.6665, 0.168, 0.0135], ["N", 0.8328, 0.5019, 0.0128], ["N", 0.9976, 0.8306, 0.0138], ["N", 0.9955, 0.3334, 0.0137], ["Ga", 0.1666, 0.6663, 0.0577], ["Ga", 0.3332, 0.9993, 0.0577], ["Ga", 0.1661, 0.1656, 0.0577], ["Ga", 0.3335, 0.5002, 0.0577], ["Ga", 0.4985, 0.8335, 0.0577], ["Ga", 0.5003, 0.3326, 0.0573], ["Ga", 0.6669, 0.6651, 0.058], ["Ga", 0.8356, 0.002, 0.0574], ["Ga", 0.6668, 0.1673, 0.0568], ["Ga", 0.8336, 0.5006, 0.0564], ["Ga", 0.9994, 0.8328, 0.0569], ["Ga", 0.9989, 0.3339, 0.0572], ["N", 0.0, 0.5, 0.0716], ["N", 0.1667, 0.8333, 0.0716], ["N", 0.0, 0.0, 0.0716], ["N", 0.1667, 0.3333, 0.0716], ["N", 0.3333, 0.6667, 0.0716], ["N", 0.3333, 0.1667, 0.0716], ["N", 0.5, 0.5, 0.0716], ["N", 0.6667, 0.8333, 0.0716], ["N", 0.5, 0.0, 0.0716], ["N", 0.6667, 0.3333, 0.0716], ["N", 0.8333, 0.6667, 0.0716], ["N", 0.8333, 0.1667, 0.0716], ["Ga", 0.0, 0.5, 0.1149], ["Ga", 0.1667, 0.8333, 0.1149], ["Ga", 0.0, 0.0, 0.1149], ["Ga", 0.1667, 0.3333, 0.1149], ["Ga", 0.3333, 0.6667, 0.1149], ["Ga", 0.3333, 0.1667, 0.1149], ["Ga", 0.5, 0.5, 0.1149], ["Ga", 0.6667, 0.8333, 0.1149], ["Ga", 0.5, 0.0, 0.1149], ["Ga", 0.6667, 0.3333, 0.1149], ["Ga", 0.8333, 0.6667, 0.1149], ["Ga", 0.8333, 0.1667, 0.1149], ["N", 0.1667, 0.6667, 0.1291], ["N", 0.3333, 1.0, 0.1291], ["N", 0.1667, 0.1667, 0.1291], ["N", 0.3333, 0.5, 0.1291], ["N", 0.5, 0.8333, 0.1291], ["N", 0.5, 0.3333, 0.1291], ["N", 0.6667, 0.6667, 0.1291], ["N", 0.8333, 1.0, 0.1291], ["N", 0.6667, 0.1667, 0.1291], ["N", 0.8333, 0.5, 0.1291], ["N", 0.0, 0.8333, 0.1291], ["N", 1.0, 0.3333, 0.1291], ["Ga", 0.1667, 0.6667, 0.1724], ["Ga", 0.3333, 1.0, 0.1724], ["Ga", 0.1667, 0.1667, 0.1724], ["Ga", 0.3333, 0.5, 0.1724], ["Ga", 0.5, 0.8333, 0.1724], ["Ga", 0.5, 0.3333, 0.1724], ["Ga", 0.6667, 0.6667, 0.1724], ["Ga", 0.8333, 1.0, 0.1724], ["Ga", 0.6667, 0.1667, 0.1724], ["Ga", 0.8333, 0.5, 0.1724], ["Ga", 0.0, 0.8333, 0.1724], ["Ga", 1.0, 0.3333, 0.1724], ["N", 0.0, 0.5, 0.1865], ["N", 0.1667, 0.8333, 0.1865], ["N", 0.0, 0.0, 0.1865], ["N", 0.1667, 0.3333, 0.1865], ["N", 0.3333, 0.6667, 0.1865], ["N", 0.3333, 0.1667, 0.1865], ["N", 0.5, 0.5, 0.1865], ["N", 0.6667, 0.8333, 0.1865], ["N", 0.5, 0.0, 0.1865], ["N", 0.6667, 0.3333, 0.1865], ["N", 0.8333, 0.6667, 0.1865], ["N", 0.8333, 0.1667, 0.1865], ["Ga", 0.0, 0.5, 0.2298], ["Ga", 0.1667, 0.8333, 0.2298], ["Ga", 0.0, 0.0, 0.2298], ["Ga", 0.1667, 0.3333, 0.2298], ["Ga", 0.3333, 0.6667, 0.2298], ["Ga", 0.3333, 0.1667, 0.2298], ["Ga", 0.5, 0.5, 0.2298], ["Ga", 0.6667, 0.8333, 0.2298], ["Ga", 0.5, 0.0, 0.2298], ["Ga", 0.6667, 0.3333, 0.2298], ["Ga", 0.8333, 0.6667, 0.2298], ["Ga", 0.8333, 0.1667, 0.2298], ["N", 0.1667, 0.6667, 0.244], ["N", 0.3333, 1.0, 0.244], ["N", 0.1667, 0.1667, 0.244], ["N", 0.3333, 0.5, 0.244], ["N", 0.5, 0.8333, 0.244], ["N", 0.5, 0.3333, 0.244], ["N", 0.6667, 0.6667, 0.244], ["N", 0.8333, 1.0, 0.244], ["N", 0.6667, 0.1667, 0.244], ["N", 0.8333, 0.5, 0.244], ["N", 0.0, 0.8333, 0.244], ["N", 1.0, 0.3333, 0.244], ["H", 0.3333, 1.0, 0.2665], ["H", 0.1667, 0.1667, 0.2665], ["H", 0.3333, 0.5, 0.2665], ["H", 0.5, 0.8333, 0.2665], ["H", 0.6667, 0.6667, 0.2665], ["H", 0.6667, 0.1667, 0.2665], ["H", 0.8333, 0.5, 0.2665], ["H", 0.0, 0.8333, 0.2665], ["H", 1.0, 0.3333, 0.2665], ["O", 0.8028, 0.6853, 0.9584], ["Zr", 0.2475, 0.9012, 0.7525], ["Zr", 0.6144, 0.7232, 0.7484], ["O", 0.1703, 0.3378, 0.9621], ["O", 0.1074, 0.1722, 0.7781], ["O", 0.5109, 0.0133, 0.6621], ["Ta", 0.7951, 0.0866, 0.9199], ["O", 0.8637, 0.8611, 0.7652], ["O", 0.8347, 0.6736, 0.6546], ["O", 0.4477, 0.662, 0.7758], ["O", 0.9984, 0.9831, 0.9581], ["O", 0.7556, 0.8146, 0.7108], ["O", 0.031, 0.5448, 0.9595], ["Ta", 0.8083, 0.9798, 0.6876], ["O", 0.3758, 0.8697, 0.8296], ["O", 0.2663, 0.7439, 0.7811], ["O", 0.6516, 0.309, 0.6586], ["O", 0.9783, 0.161, 0.9092], ["Ta", 0.3232, 0.4816, 0.9444], ["O", 0.7832, 0.2618, 0.8293], ["O", 0.5754, 0.0736, 0.7957], ["Zr", 0.4767, 0.8506, 0.7928], ["O", 0.0884, 0.8195, 0.786], ["Ta", 0.7148, 0.3621, 0.9182], ["O", 0.491, 0.0096, 0.9582], ["O", 0.6468, 0.0021, 0.7065], ["O", 0.443, 0.6887, 0.7182], ["O", 0.5885, 0.3745, 0.8912], ["O", 0.5495, 0.5226, 0.7169], ["Zr", 0.9077, 0.043, 0.7832], ["O", 0.1784, 0.3583, 0.6651], ["O", 0.302, 0.433, 0.9047], ["Zr", 0.0076, 0.1155, 0.866], ["O", 0.1658, 0.5807, 0.8955], ["O", 0.3722, 0.4307, 0.8494], ["O", 0.1776, 0.8264, 0.9601], ["O", 0.6059, 0.4252, 0.8214], ["O", 0.3336, 0.6457, 0.9587], ["O", 0.2942, 0.2281, 0.7029], ["Ta", 0.3327, 0.7818, 0.8732], ["O", 0.2139, 0.0054, 0.6484], ["O", 0.3317, 0.7181, 0.6629], ["Ta", 0.6461, 0.1803, 0.6851], ["O", 0.8904, 0.5515, 0.7511], ["O", 0.4711, 0.3326, 0.764], ["O", 0.8543, 0.1924, 0.7711], ["O", 0.6711, 0.3482, 0.9577], ["O", 0.8931, 0.4958, 0.91], ["O", 0.4528, 0.9364, 0.7494], ["Zr", 0.6291, 0.0715, 0.8452], ["O", 0.6699, 0.9239, 0.765], ["Zr", 0.5149, 0.2286, 0.7978], ["Zr", 0.4052, 0.835, 0.6982], ["Zr", 0.1516, 0.9843, 0.6921], ["O", 0.679, 0.8292, 0.6593], ["Zr", 0.264, 0.2108, 0.7522], ["O", 0.4764, 0.163, 0.8413], ["O", 0.9333, 0.5714, 0.8128], ["O", 0.9018, 0.9065, 0.8819], ["O", 0.6481, 0.635, 0.8686], ["O", 0.6823, 0.5969, 0.7653], ["O", 0.7307, 0.8994, 0.9281], ["O", 0.7696, 0.5247, 0.7015], ["Zr", 0.6897, 0.6429, 0.6814], ["O", 0.0108, 0.764, 0.914], ["O", 0.2725, 0.4056, 0.7384], ["O", 0.7051, 0.1978, 0.9065], ["Zr", 0.3517, 0.4257, 0.6971], ["Zr", 0.9811, 0.5878, 0.7087], ["Zr", 0.2982, 0.0338, 0.8631], ["Ta", 0.243, 0.4823, 0.868], ["Zr", 0.7442, 0.8362, 0.852], ["O", 0.4996, 0.5138, 0.6606], ["O", 0.429, 0.6871, 0.8753], ["Zr", 0.2377, 0.5693, 0.7532], ["O", 0.0813, 0.4631, 0.7196], ["O", 0.221, 0.6062, 0.8408], ["Ta", 0.3306, 0.9905, 0.9405], ["O", 0.3331, 0.0824, 0.7788], ["O", 0.1686, 0.8182, 0.8573], ["O", 0.3124, 0.1239, 0.9621], ["O", 0.5618, 0.2009, 0.7191], ["O", 0.8155, 0.1496, 0.6617], ["O", 0.4788, 0.4848, 0.9601], ["O", 0.0914, 0.4722, 0.784], ["Zr", 0.141, 0.7107, 0.8175], ["O", 0.946, 0.1269, 0.7105], ["O", 0.3377, 0.0835, 0.9049], ["Zr", 0.887, 0.8406, 0.9299], ["Zr", 0.8738, 0.7031, 0.7865], ["O", 0.6951, 0.3074, 0.7706], ["Zr", 0.8867, 0.3781, 0.7946], ["Zr", 0.6634, 0.1074, 0.7505], ["O", 0.8181, 0.1597, 0.9582], ["Zr", 0.6645, 0.4362, 0.7398], ["O", 0.0306, 0.7798, 0.6974], ["O", 0.7603, 0.04, 0.8729], ["O", 0.9053, 0.0304, 0.8271], ["O", 0.8071, 0.7536, 0.8216], ["O", 0.1482, 0.0082, 0.7367], ["O", 0.0823, 0.3239, 0.857], ["Ta", 0.0861, 0.6552, 0.9254], ["O", 0.6207, 0.892, 0.8272], ["O", 0.3081, 0.9531, 0.7047], ["O", 0.2803, 0.818, 0.9133], ["O", 0.4769, 0.9706, 0.8782], ["Ta", 0.5488, 0.4541, 0.8574], ["O", 0.1816, 0.1149, 0.8562], ["O", 0.9683, 0.9956, 0.6644], ["Zr", 0.9962, 0.317, 0.6899], ["O", 0.2059, 0.7138, 0.7267], ["O", 0.9834, 0.4796, 0.6661], ["O", 0.8117, 0.2826, 0.71]]}, "structure_after_r2scan": {"lattice_angstrom": [[9.567, 5.524, 0.0], [-9.567, 5.524, 0.0], [0.0, 0.0, 45.207]], "sites_fractional": [["Ga", 0.9963, 0.5024, 0.6254], ["Ga", 0.1738, 0.8521, 0.6197], ["Ga", 0.9986, 0.9994, 0.6228], ["Ga", 0.1703, 0.3396, 0.6235], ["Ga", 0.3326, 0.6755, 0.6238], ["Ga", 0.3229, 0.1498, 0.6196], ["Ga", 0.4973, 0.5003, 0.6199], ["Ga", 0.6669, 0.8311, 0.6189], ["Ga", 0.5043, 0.0008, 0.6207], ["Ga", 0.6652, 0.3331, 0.6187], ["Ga", 0.8364, 0.6684, 0.616], ["Ga", 0.8331, 0.166, 0.6198], ["N", 0.1623, 0.6724, 0.6095], ["N", 0.3448, 0.0007, 0.6033], ["N", 0.1646, 0.1705, 0.6081], ["N", 0.3317, 0.5065, 0.608], ["N", 0.5008, 0.8335, 0.6067], ["N", 0.4917, 0.3274, 0.6077], ["N", 0.6639, 0.6636, 0.6047], ["N", 0.8346, 0.0007, 0.6062], ["N", 0.6688, 0.1671, 0.6058], ["N", 0.8341, 0.4974, 0.6059], ["N", 0.0036, 0.8405, 0.6053], ["N", 0.0022, 0.3375, 0.6089], ["Ga", 0.1656, 0.6671, 0.5649], ["Ga", 0.3353, 1.0, 0.5617], ["Ga", 0.1656, 0.1675, 0.5641], ["Ga", 0.3324, 0.5012, 0.5642], ["Ga", 0.4994, 0.8333, 0.5636], ["Ga", 0.4985, 0.3323, 0.5636], ["Ga", 0.6657, 0.6664, 0.5624], ["Ga", 0.8341, 0.0002, 0.5633], ["Ga", 0.6665, 0.1657, 0.563], ["Ga", 0.8345, 0.499, 0.5631], ["Ga", 0.0013, 0.8356, 0.5627], ["Ga", 0.0008, 0.3346, 0.5646], ["N", 0.0, 0.5, 0.549], ["N", 0.1667, 0.8333, 0.549], ["N", 0.0, 0.0, 0.549], ["N", 0.1667, 0.3333, 0.549], ["N", 0.3333, 0.6667, 0.549], ["N", 0.3333, 0.1667, 0.549], ["N", 0.5, 0.5, 0.549], ["N", 0.6667, 0.8333, 0.549], ["N", 0.5, 0.0, 0.549], ["N", 0.6667, 0.3333, 0.549], ["N", 0.8333, 0.6667, 0.549], ["N", 0.8333, 0.1667, 0.549], ["Ga", 0.0, 0.5, 0.5057], ["Ga", 0.1667, 0.8333, 0.5057], ["Ga", 0.0, 0.0, 0.5057], ["Ga", 0.1667, 0.3333, 0.5057], ["Ga", 0.3333, 0.6667, 0.5057], ["Ga", 0.3333, 0.1667, 0.5057], ["Ga", 0.5, 0.5, 0.5057], ["Ga", 0.6667, 0.8333, 0.5057], ["Ga", 0.5, 0.0, 0.5057], ["Ga", 0.6667, 0.3333, 0.5057], ["Ga", 0.8333, 0.6667, 0.5057], ["Ga", 0.8333, 0.1667, 0.5057], ["N", 0.1667, 0.6667, 0.4916], ["N", 0.3333, 1.0, 0.4916], ["N", 0.1667, 0.1667, 0.4916], ["N", 0.3333, 0.5, 0.4916], ["N", 0.5, 0.8333, 0.4916], ["N", 0.5, 0.3333, 0.4916], ["N", 0.6667, 0.6667, 0.4916], ["N", 0.8333, 1.0, 0.4916], ["N", 0.6667, 0.1667, 0.4916], ["N", 0.8333, 0.5, 0.4916], ["N", 0.0, 0.8333, 0.4916], ["N", 1.0, 0.3333, 0.4916], ["Ga", 0.1667, 0.6667, 0.4483], ["Ga", 0.3333, 1.0, 0.4483], ["Ga", 0.1667, 0.1667, 0.4483], ["Ga", 0.3333, 0.5, 0.4483], ["Ga", 0.5, 0.8333, 0.4483], ["Ga", 0.5, 0.3333, 0.4483], ["Ga", 0.6667, 0.6667, 0.4483], ["Ga", 0.8333, 1.0, 0.4483], ["Ga", 0.6667, 0.1667, 0.4483], ["Ga", 0.8333, 0.5, 0.4483], ["Ga", 0.0, 0.8333, 0.4483], ["Ga", 1.0, 0.3333, 0.4483], ["N", 0.0, 0.5, 0.4341], ["N", 0.1667, 0.8333, 0.4341], ["N", 0.0, 0.0, 0.4341], ["N", 0.1667, 0.3333, 0.4341], ["N", 0.3333, 0.6667, 0.4341], ["N", 0.3333, 0.1667, 0.4341], ["N", 0.5, 0.5, 0.4341], ["N", 0.6667, 0.8333, 0.4341], ["N", 0.5, 0.0, 0.4341], ["N", 0.6667, 0.3333, 0.4341], ["N", 0.8333, 0.6667, 0.4341], ["N", 0.8333, 0.1667, 0.4341], ["Ga", 0.0, 0.5, 0.3908], ["Ga", 0.1667, 0.8333, 0.3908], ["Ga", 0.0, 0.0, 0.3908], ["Ga", 0.1667, 0.3333, 0.3908], ["Ga", 0.3333, 0.6667, 0.3908], ["Ga", 0.3333, 0.1667, 0.3908], ["Ga", 0.5, 0.5, 0.3908], ["Ga", 0.6667, 0.8333, 0.3908], ["Ga", 0.5, 0.0, 0.3908], ["Ga", 0.6667, 0.3333, 0.3908], ["Ga", 0.8333, 0.6667, 0.3908], ["Ga", 0.8333, 0.1667, 0.3908], ["N", 0.1667, 0.6667, 0.3767], ["N", 0.3333, 1.0, 0.3767], ["N", 0.1667, 0.1667, 0.3767], ["N", 0.3333, 0.5, 0.3767], ["N", 0.5, 0.8333, 0.3767], ["N", 0.5, 0.3333, 0.3767], ["N", 0.6667, 0.6667, 0.3767], ["N", 0.8333, 1.0, 0.3767], ["N", 0.6667, 0.1667, 0.3767], ["N", 0.8333, 0.5, 0.3767], ["N", 0.0, 0.8333, 0.3767], ["N", 1.0, 0.3333, 0.3767], ["H", 0.3333, 1.0, 0.3541], ["H", 0.1667, 0.1667, 0.3541], ["H", 0.3333, 0.5, 0.3541], ["H", 0.5, 0.8333, 0.3541], ["H", 0.6667, 0.6667, 0.3541], ["H", 0.6667, 0.1667, 0.3541], ["H", 0.8333, 0.5, 0.3541], ["H", 0.0, 0.8333, 0.3541], ["H", 1.0, 0.3333, 0.3541], ["Ga", 0.003, 0.5037, 0.999], ["Ga", 0.1665, 0.8302, 0.0011], ["Ga", 0.004, 0.998, 0.9981], ["Ga", 0.1635, 0.3298, 0.0025], ["Ga", 0.3319, 0.6648, 0.9997], ["Ga", 0.3316, 0.163, 0.0011], ["Ga", 0.4993, 0.4965, 0.001], ["Ga", 0.6687, 0.8328, 0.0051], ["Ga", 0.5017, 0.0032, 0.9993], ["Ga", 0.6684, 0.3347, 0.9986], ["Ga", 0.8326, 0.6675, 0.9973], ["Ga", 0.833, 0.1675, 0.998], ["N", 0.1694, 0.666, 0.015], ["N", 0.3343, 0.9968, 0.0153], ["N", 0.1651, 0.1637, 0.0147], ["N", 0.3335, 0.4995, 0.0151], ["N", 0.501, 0.834, 0.013], ["N", 0.5008, 0.3309, 0.014], ["N", 0.6654, 0.6647, 0.0143], ["N", 0.8359, 0.0009, 0.0131], ["N", 0.6678, 0.168, 0.0134], ["N", 0.8341, 0.5021, 0.0129], ["N", 0.9993, 0.8305, 0.0139], ["N", 0.9968, 0.3336, 0.0137], ["Ga", 0.1668, 0.6664, 0.0575], ["Ga", 0.3333, 0.9992, 0.0576], ["Ga", 0.1663, 0.1657, 0.0575], ["Ga", 0.3335, 0.5002, 0.0577], ["Ga", 0.4987, 0.8335, 0.0574], ["Ga", 0.5004, 0.3325, 0.0572], ["Ga", 0.667, 0.6653, 0.0578], ["Ga", 0.8356, 0.002, 0.0572], ["Ga", 0.6669, 0.1673, 0.0567], ["Ga", 0.8336, 0.5007, 0.0563], ["Ga", 0.9996, 0.8328, 0.0568], ["Ga", 0.999, 0.3339, 0.057], ["N", 0.0, 0.5, 0.0716], ["N", 0.1667, 0.8333, 0.0716], ["N", 0.0, 0.0, 0.0716], ["N", 0.1667, 0.3333, 0.0716], ["N", 0.3333, 0.6667, 0.0716], ["N", 0.3333, 0.1667, 0.0716], ["N", 0.5, 0.5, 0.0716], ["N", 0.6667, 0.8333, 0.0716], ["N", 0.5, 0.0, 0.0716], ["N", 0.6667, 0.3333, 0.0716], ["N", 0.8333, 0.6667, 0.0716], ["N", 0.8333, 0.1667, 0.0716], ["Ga", 0.0, 0.5, 0.1149], ["Ga", 0.1667, 0.8333, 0.1149], ["Ga", 0.0, 0.0, 0.1149], ["Ga", 0.1667, 0.3333, 0.1149], ["Ga", 0.3333, 0.6667, 0.1149], ["Ga", 0.3333, 0.1667, 0.1149], ["Ga", 0.5, 0.5, 0.1149], ["Ga", 0.6667, 0.8333, 0.1149], ["Ga", 0.5, 0.0, 0.1149], ["Ga", 0.6667, 0.3333, 0.1149], ["Ga", 0.8333, 0.6667, 0.1149], ["Ga", 0.8333, 0.1667, 0.1149], ["N", 0.1667, 0.6667, 0.1291], ["N", 0.3333, 1.0, 0.1291], ["N", 0.1667, 0.1667, 0.1291], ["N", 0.3333, 0.5, 0.1291], ["N", 0.5, 0.8333, 0.1291], ["N", 0.5, 0.3333, 0.1291], ["N", 0.6667, 0.6667, 0.1291], ["N", 0.8333, 1.0, 0.1291], ["N", 0.6667, 0.1667, 0.1291], ["N", 0.8333, 0.5, 0.1291], ["N", 0.0, 0.8333, 0.1291], ["N", 1.0, 0.3333, 0.1291], ["Ga", 0.1667, 0.6667, 0.1724], ["Ga", 0.3333, 1.0, 0.1724], ["Ga", 0.1667, 0.1667, 0.1724], ["Ga", 0.3333, 0.5, 0.1724], ["Ga", 0.5, 0.8333, 0.1724], ["Ga", 0.5, 0.3333, 0.1724], ["Ga", 0.6667, 0.6667, 0.1724], ["Ga", 0.8333, 1.0, 0.1724], ["Ga", 0.6667, 0.1667, 0.1724], ["Ga", 0.8333, 0.5, 0.1724], ["Ga", 0.0, 0.8333, 0.1724], ["Ga", 1.0, 0.3333, 0.1724], ["N", 0.0, 0.5, 0.1865], ["N", 0.1667, 0.8333, 0.1865], ["N", 0.0, 0.0, 0.1865], ["N", 0.1667, 0.3333, 0.1865], ["N", 0.3333, 0.6667, 0.1865], ["N", 0.3333, 0.1667, 0.1865], ["N", 0.5, 0.5, 0.1865], ["N", 0.6667, 0.8333, 0.1865], ["N", 0.5, 0.0, 0.1865], ["N", 0.6667, 0.3333, 0.1865], ["N", 0.8333, 0.6667, 0.1865], ["N", 0.8333, 0.1667, 0.1865], ["Ga", 0.0, 0.5, 0.2298], ["Ga", 0.1667, 0.8333, 0.2298], ["Ga", 0.0, 0.0, 0.2298], ["Ga", 0.1667, 0.3333, 0.2298], ["Ga", 0.3333, 0.6667, 0.2298], ["Ga", 0.3333, 0.1667, 0.2298], ["Ga", 0.5, 0.5, 0.2298], ["Ga", 0.6667, 0.8333, 0.2298], ["Ga", 0.5, 0.0, 0.2298], ["Ga", 0.6667, 0.3333, 0.2298], ["Ga", 0.8333, 0.6667, 0.2298], ["Ga", 0.8333, 0.1667, 0.2298], ["N", 0.1667, 0.6667, 0.244], ["N", 0.3333, 1.0, 0.244], ["N", 0.1667, 0.1667, 0.244], ["N", 0.3333, 0.5, 0.244], ["N", 0.5, 0.8333, 0.244], ["N", 0.5, 0.3333, 0.244], ["N", 0.6667, 0.6667, 0.244], ["N", 0.8333, 1.0, 0.244], ["N", 0.6667, 0.1667, 0.244], ["N", 0.8333, 0.5, 0.244], ["N", 0.0, 0.8333, 0.244], ["N", 1.0, 0.3333, 0.244], ["H", 0.3333, 1.0, 0.2665], ["H", 0.1667, 0.1667, 0.2665], ["H", 0.3333, 0.5, 0.2665], ["H", 0.5, 0.8333, 0.2665], ["H", 0.6667, 0.6667, 0.2665], ["H", 0.6667, 0.1667, 0.2665], ["H", 0.8333, 0.5, 0.2665], ["H", 0.0, 0.8333, 0.2665], ["H", 1.0, 0.3333, 0.2665], ["O", 0.8056, 0.6851, 0.9584], ["Zr", 0.2566, 0.9048, 0.7528], ["Zr", 0.623, 0.7222, 0.7485], ["O", 0.1731, 0.3376, 0.9621], ["O", 0.1132, 0.1737, 0.7783], ["O", 0.5138, 0.0144, 0.662], ["Ta", 0.7999, 0.086, 0.9195], ["O", 0.8696, 0.8595, 0.7654], ["O", 0.8426, 0.6747, 0.6551], ["O", 0.4595, 0.6652, 0.7761], ["O", 0.0024, 0.9816, 0.9584], ["O", 0.761, 0.8156, 0.7105], ["O", 0.0331, 0.5428, 0.9596], ["Ta", 0.8114, 0.9798, 0.6874], ["O", 0.3894, 0.8694, 0.83], ["O", 0.2798, 0.7491, 0.7807], ["O", 0.6602, 0.3125, 0.6589], ["O", 0.9839, 0.1585, 0.9097], ["Ta", 0.3244, 0.4809, 0.944], ["O", 0.7911, 0.2624, 0.8301], ["O", 0.5853, 0.0757, 0.7959], ["Zr", 0.4891, 0.855, 0.7924], ["O", 0.0974, 0.8175, 0.7861], ["Ta", 0.7192, 0.3624, 0.9182], ["O", 0.493, 0.0064, 0.9583], ["O", 0.65, 0.0013, 0.706], ["O", 0.4444, 0.6883, 0.7188], ["O", 0.5913, 0.375, 0.8919], ["O", 0.5565, 0.5276, 0.7174], ["Zr", 0.9133, 0.0422, 0.7833], ["O", 0.182, 0.3585, 0.6658], ["O", 0.3069, 0.4282, 0.9047], ["Zr", 0.0141, 0.1143, 0.8663], ["O", 0.1713, 0.5765, 0.8963], ["O", 0.378, 0.4297, 0.8489], ["O", 0.1824, 0.826, 0.9603], ["O", 0.6143, 0.4237, 0.8217], ["O", 0.3336, 0.6444, 0.9588], ["O", 0.2999, 0.2311, 0.7034], ["Ta", 0.3413, 0.7808, 0.8732], ["O", 0.2201, 0.0066, 0.6493], ["O", 0.3346, 0.7168, 0.6631], ["Ta", 0.6488, 0.1802, 0.6851], ["O", 0.8971, 0.5538, 0.751], ["O", 0.4786, 0.3336, 0.7645], ["O", 0.8624, 0.1949, 0.772], ["O", 0.6751, 0.3473, 0.9579], ["O", 0.8971, 0.4983, 0.9101], ["O", 0.4626, 0.9418, 0.7493], ["Zr", 0.6355, 0.0702, 0.845], ["O", 0.6809, 0.9278, 0.7644], ["Zr", 0.5232, 0.2291, 0.7979], ["Zr", 0.4082, 0.8343, 0.6983], ["Zr", 0.1566, 0.9874, 0.6928], ["O", 0.6822, 0.8276, 0.6593], ["Zr", 0.2707, 0.2133, 0.7527], ["O", 0.4835, 0.1614, 0.8414], ["O", 0.9395, 0.5712, 0.8132], ["O", 0.9078, 0.9051, 0.8821], ["O", 0.6525, 0.6332, 0.8683], ["O", 0.6883, 0.5957, 0.7661], ["O", 0.7351, 0.8996, 0.9289], ["O", 0.7749, 0.5249, 0.7018], ["Zr", 0.6959, 0.6426, 0.6815], ["O", 0.0179, 0.7661, 0.9144], ["O", 0.2799, 0.4078, 0.7389], ["O", 0.7098, 0.1982, 0.9068], ["Zr", 0.3575, 0.4278, 0.6973], ["Zr", 0.9877, 0.5924, 0.7091], ["Zr", 0.3036, 0.0314, 0.8625], ["Ta", 0.2504, 0.4801, 0.8681], ["Zr", 0.7522, 0.834, 0.8516], ["O", 0.5049, 0.5127, 0.6609], ["O", 0.4352, 0.6844, 0.8773], ["Zr", 0.246, 0.5723, 0.7532], ["O", 0.0827, 0.4613, 0.7209], ["O", 0.2321, 0.6068, 0.8415], ["Ta", 0.3335, 0.9884, 0.9401], ["O", 0.339, 0.0834, 0.7795], ["O", 0.1773, 0.8148, 0.8565], ["O", 0.3172, 0.1225, 0.962], ["O", 0.5669, 0.2054, 0.7189], ["O", 0.8196, 0.1508, 0.6619], ["O", 0.4785, 0.4841, 0.9604], ["O", 0.1024, 0.484, 0.7857], ["Zr", 0.149, 0.7045, 0.8166], ["O", 0.9505, 0.125, 0.7106], ["O", 0.3384, 0.0798, 0.9045], ["Zr", 0.8915, 0.8408, 0.9298], ["Zr", 0.8825, 0.7024, 0.7865], ["O", 0.7042, 0.3095, 0.7708], ["Zr", 0.8939, 0.3779, 0.7955], ["Zr", 0.6746, 0.1104, 0.75], ["O", 0.822, 0.159, 0.9581], ["Zr", 0.6703, 0.4368, 0.74], ["O", 0.0344, 0.7839, 0.6989], ["O", 0.7669, 0.0391, 0.8732], ["O", 0.9146, 0.0304, 0.8272], ["O", 0.8176, 0.753, 0.8218], ["O", 0.1552, 0.0113, 0.7375], ["O", 0.0879, 0.3223, 0.8578], ["Ta", 0.0894, 0.6532, 0.9252], ["O", 0.6318, 0.8928, 0.8268], ["O", 0.3125, 0.954, 0.7052], ["O", 0.283, 0.8158, 0.913], ["O", 0.4845, 0.9694, 0.8786], ["Ta", 0.5541, 0.4518, 0.8573], ["O", 0.1879, 0.1135, 0.8561], ["O", 0.9714, 0.9958, 0.6641], ["Zr", 0.0001, 0.3174, 0.6909], ["O", 0.2122, 0.7143, 0.7268], ["O", 0.9871, 0.4791, 0.6668], ["O", 0.8134, 0.2747, 0.7114]]}, "definitions": "The barrier for holes is the channel's valence edge less the insulator's, and that for electrons is the insulator's conduction edge less the channel's. By our own rule, the glass's valence edge passes over one filled level for every 20 anions, which in oxides usually puts it 0.2 to 0.7 eV under the highest, and with nitrogen can put it further. Its conduction edge passes over up to as many empty levels that are spread over fewer than ten atoms.", "run_times": ["r²SCAN and HSE06 on the channel's crystal (4 atoms): 11 s on 16 vCPUs (Intel Xeon).", "melt, quench and vibrations of the glass with PET-MAD, 6 runs (104 atoms): 2,234 to 3,612 s each on 4 vCPUs (AMD EPYC).", "r²SCAN relaxation of the glass in the DFT code, 6 runs (104 atoms): 154 to 640 s each on 16 vCPUs (AMD EPYC, Intel Xeon).", "levels of the glass in the DFT code, once with HSE06 and twice with dielectric-dependent PBE0, 6 runs (104 atoms): 223 to 588 s each on 16 vCPUs (AMD EPYC, Intel Xeon).", "melt and quench of the insulator on the channel with PET-MAD, 10 runs (281 atoms): 701 to 3,771 s each on 16 vCPUs (AMD EPYC, Intel Xeon).", "r²SCAN relaxation of the stack in the DFT code, 10 runs (371 atoms): 381 to 808 s each on 16 vCPUs (Intel Xeon)."]}